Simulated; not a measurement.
{"formula": "Li2MoO4", "space_group": "R-3", "property": "sound speeds, the Debye temperature, and rough estimates of the thermal conductivity", "method": {"name": "Christoffel's equation for sound, starting from the crystal as relaxed in PBE", "program": "dft", "run_in": "PBE", "by_quantity": ["Debye temperature, longitudinal speed of sound, transverse speed of sound: PBE, from the elastic constants"], "in_general": "The elastic constants, from strained cells in the ground state's own method, give the speeds and the Debye temperature. Cahill's model gives the conductivity of a glass, and Slack's formula a rough one for the crystal, with no scattering calculated and the anharmonicity guessed from Poisson's ratio. In our test on 51 measured crystals, with r²SCAN's elastic constants, Slack's was typically off by a factor of 2.6, either way. The ground state's own program gives the stresses. Our own scripts fit the elastic constants to them, and apply the published formulas."}, "caution": "Some of these results are doubtful; see the notes after them.", "values": {"longitudinal_sound_speed_of_a_polycrystal_in_km/s": 4.75, "shear_sound_speed_of_a_polycrystal_in_km/s": 2.48, "Debye_mean_of_the_sound_speeds_in_km/s": 2.75, "highest_sound_speed_in_any_direction_in_km/s": 5.37, "lowest_sound_speed_in_any_direction_in_km/s": 2.27, "acoustic_impedance_of_a_polycrystal_in_MRayl": 14.0, "Debye_temperature_from_the_elastic_constants_in_K": 340, "least_lattice_thermal_conductivity_at_300_K_by_Cahill's_model_in_W/(m_K)": 0.84, "lattice_thermal_conductivity_at_300_K_by_Slack's_formula_in_W/(m_K)": 0.6}, "structure": {"cell": {"a": 14.52, "c": 9.677}, "sites": [["Li", "18f", 0.0174, 0.2109, 0.4144], ["Li", "18f", 0.0198, 0.2124, 0.0849], ["Mo", "18f", 0.0164, 0.2122, 0.7497], ["O", "18f", 0.0013, 0.3264, 0.7488], ["O", "18f", 0.0843, 0.2106, 0.5974], ["O", "18f", 0.0851, 0.2116, 0.902], ["O", "18f", 0.0977, 0.2104, 0.2497]], "relaxed_in": "PBE", "starting_structure": "a measured one from the Crystallography Open Database"}, "notes_on_the_results": {"notes": ["Sound, from the elastic constants by the DFT code's PBE: in a polycrystal 4.75 km/s lengthwise and 2.48 in shear, from a bulk modulus of 42.4 GPa, a shear modulus of 18.0 GPa and a density of 2.94 g/cm³. Its acoustic impedance is 14.0 MRayl.", "The three waves' speeds in km/s are 4.73, 2.38 and 2.28 along a; 5.37, 2.37 and 2.37 along c. Over all directions they range from 2.27 to 5.37.", "Debye temperature: 340 K, from a mean speed of 2.75 km/s, which is over the single crystal's directions and weights the slowest waves most.", "Cahill's model gives 0.84 W/(m K) at 300 K for the conductivity that its lattice would have as a glass, which is roughly the least that it could have.", "Slack's formula gives 0.57 W/(m K) at 300 K, for 42 atoms in the primitive cell and a Grüneisen parameter of 1.86, which is only guessed from Poisson's ratio, 0.31. No scattering of phonons was calculated. That is under the value for a glass, so one of the two estimates has failed here."]}, "run_times": {"this_calculation": ["PBE relaxation in a fixed cell for the elastic constants, 5 runs (42 atoms, 28 k-points): from 13 s (2 steps) to 43 s (5 steps) on 16 vCPUs, summing to 2.3 min."]}}